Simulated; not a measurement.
{"formula": "NiP2O7", "space_group": "P2_1", "property": "large polarons", "method": {"name": "r²SCAN+U (U = 2.4 eV on Ni), by Fröhlich's model and Feynman's solution of it, from the band masses, the Born charges and the vibrations at Γ", "program": "dft", "known_error": "In our tests on six simple semiconductors and halides, the electrons' coupling lay within 20% of the value that follows from measurements in five (listed by Devreese, arXiv:cond-mat/0004497) and was half of it in CuCl (whose measured phonon we took from memory), and holes, edges of d or f bands and compounds of Pb, Bi or Po weren't tested."}, "notes": ["Masses are in electron masses, at the polar phonons' energy from each band edge, and α is the Fröhlich coupling. The model leaves out short-range forces, which can trap a carrier whatever its α.", "Here k is in the reciprocal vectors of the cell that is given.", "The remaining notes are on the crystal's structure and ground state.", "In a compound of low-spin Fe, Co or Ni without moments, the gap in r²SCAN+U can be too wide as well as too narrow."], "caution": "Some of these results are doubtful; see the notes after them.", "structure": {"cell": {"a": 4.621, "b": 7.582, "c": 6.729, "beta": 105.83}, "sites": [["Ni", "2a", 0.2213, 0, 0.2282], ["P", "2a", 0.2255, 0.7323, 0.6005], ["P", "2a", 0.3892, 0.3213, 0.008], ["O", "2a", -0.0584, 0.6932, 0.6678], ["O", "2a", 0.1497, 0.4623, 0.9625], ["O", "2a", 0.1103, 0.8353, 0.4013], ["O", "2a", 0.2825, 0.1308, 0.0108], ["O", "2a", 0.4238, 0.8679, 0.7619], ["O", "2a", 0.4122, 0.5672, 0.5885], ["O", "2a", 0.4019, 0.8119, 0.1335]], "relaxed_in": "r²SCAN+U (U = 2.4 eV on Ni)", "starting_structure": "a calculated one from the Alexandria database"}, "values": {"electron_frohlich_coupling": 0.704, "electron_polaron_binding_meV": 69, "electron_polaron_mass_m_e": 1.3, "hole_frohlich_coupling": null, "hole_polaron_binding_meV": null, "hole_polaron_mass_m_e": null, "mean_longitudinal_polar_phonon_meV": 96}, "ground_state": {"method": "r²SCAN+U", "program": "dft", "energy_above_hull_meV_per_atom": 193, "magnetic_order": "none"}, "notes_on_the_results": {"notes": ["ε∞ is 6.71 and ε₀ is 10.4, and 1/ε∞ − 1/ε₀, as a mean over directions, is 0.0538. The longitudinal polar modes that screen most lie between 42 and 146 meV. One mean stands for them only roughly.", "Electrons, at a point near k = (0.24, 0, 0.2): the conductivity mass is 1.1, and α uses ⟨√m⟩² = 1.1. Summed over the polar modes, α is 0.70, and with a mean phonon of 97 meV the length √(ħ/2mω) is 6.1 Å. The polaron is bound by 68.6 meV, and its mass is 1.3. By direction and band, the masses run from about 0.63 to 3.3 or more, so one mass stands for them only roughly.", "Holes, at the zone-boundary point k = (0, 0.5, 0.5): the conductivity mass is 8.8, and α uses ⟨√m⟩² = 7.2, over 2 bands. Summed over the polar modes, α is 1.78, and with a mean phonon of 96 meV the length √(ħ/2mω) is 2.4 Å. The polaron is bound by 175 meV, and its mass is 13. With the band's anisotropy, the coupling adds to the polaron's mass, to first order, as α = 2.16 would in a round band. The bands' mixing, which is left out, would make the polaron heavier. By direction and band, the masses run from about 2.1 to 45 or more, so one mass stands for them only roughly. The polaron's binding and mass are unsure, and α is rough, since the length is too short for a model that treats the crystal as a continuum. Many carriers would lie further from the edge than the band was followed, so the conductivity mass and the polaron's mass are rough. None of these numbers for the holes counts as a value, since in r²SCAN+U another valley at Γ, or a flat stretch of the band, lies within 0.05 eV of their edge, and the model leaves that out.", "Each band within 0.12 eV of an edge is calculated out to 0.4 Å⁻¹ from it, and interpolated smoothly between the calculated directions. The conductivity mass is from the carriers' mean squared speed in those bands, by Boltzmann's weights. Their kT is set to two fifths of the phonons' energy, so that a parabolic band's current would be carried at that energy.", "For the coupling and the range of masses, a band is taken as a parabola in each direction, which understates α and the polaron's mass where it flattens further out. Where it doesn't reach the phonons' energy, the parabola is fitted where it comes nearest to that, and is rough. In the coupling, a split-off band counts by its Boltzmann factor at 300 K, or is left out if it's over 0.04 eV away and flat in some direction. A polaron's mass is the conductivity mass times the factor that Feynman's whole solution gives for the ellipsoid that best fits its band.", "With so narrow a calculated gap, ε∞ and a light band's mass can be far off, and the polarons' values with them.", "The remaining notes are on the crystal's structure and ground state.", "The crystal's relaxation moved far from the starting structure."]}, "run_times": {"this_property": ["r²SCAN+U DFPT Γ-point phonons, permittivity and Born charges with their ground state (20 atoms, 96 k-points, further k-points of its own for the field's response): 4.7 min on 16 vCPUs (Intel Xeon).", "r²SCAN+U single point with band energies, 6 runs (20 atoms, 192 k-points): from 7 s (bands at 1 k-point) to 69 s (bands at 197 k-points) on 16 vCPUs, summing to 3.4 min.", "Together these used 2.1 vCPU-hours."]}}